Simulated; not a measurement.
{"formula": "Li2HfF6", "space_group": "P-31m", "property": "point defect", "of": {"defect": "interstitial Li"}, "method": {"name": "r²SCAN supercell at one k-point, searched from several starting structures in PBEsol, corrected for its size, and set against HSE06's band edges", "program": "VASP 6.6.1, with our DFT code for the band edges and the permittivity, and pydefect 0.10.1 for the correction"}, "notes": ["Charges from +1 to −1 were calculated, in a supercell of 72 atoms whose images lie 9.9 Å apart. There, at one mean-value k-point, away from Γ, VASP relaxed seven defect structures with PBEsol, and then, with r²SCAN, the best at each charge that the defect held. A relaxation stops, often at its first step in the second functional, once it is predicted to gain under 4 meV more in the first or 8 meV in the second, and that gain is counted. One that runs out of steps may have up to 50 meV left. The size correction (after Kumagai and Oba) uses a static permittivity of 7.9 to 9.8 by axis.", "Only its likeliest places were calculated, so a lower one may have been missed. Only the nearest neighbours are listed, so longer bonds may be left out. HSE06 often makes so wide a gap too narrow, by a few tenths of an eV or, in the widest, by over 2 eV, so levels may lie further from one edge or both than is given, and one just inside the true gap may be missed. The edges' error also passes into the formation energies of charged states, and of those with a shallow or localised carrier.", "The remaining notes are on the crystal's structure and ground state.", "The gap of a halide in r²SCAN is typically 25 to 35% too narrow, by our tests."], "caution": "Some of these results are doubtful; see the notes after them.", "values": {"host_band_gap_eV": 9.9, "stable_charges": [1, 0], "transition_levels": [{"charges": "+1/0", "above_valence_band_eV": 9.02, "below_conduction_band_eV": 0.89}], "formation_energy_with_fermi_level_at_valence_band_top_eV": {"+1": -6.64, "0": 2.37}, "formation_energy_with_fermi_level_in_mid_gap_eV": -1.69, "growth_for_these_energies": {"favours_the_defect": "most", "chemical_potentials_from_elements_at_0_K_eV": {"Li": -1.21}, "in_equilibrium_with": ["elemental Hf", "solid Li₄HfF₈ (structure by analogy)"]}, "opposite_growth": {"chemical_potentials_from_elements_at_0_K_eV": {"Li": -5.42}, "in_equilibrium_with": ["F₂ gas at 1000 K and 1 bar", "solid HfF₄ (structure by analogy)"], "adds_to_formation_energy_eV": 4.21}, "unpaired_electrons": {"+1": 0, "0": 1}, "capture_of_a_carrier": {"charge_before": 0, "captures": "hole", "zero_phonon_line_eV": 9.02, "relaxation_energy_eV": 0.97, "mean_phonon_energy_meV": 66, "huang_rhys_factor": 14.7, "classical_barrier_to_nonradiative_capture_eV": 16.67, "emission_peak_if_radiative_eV": 8.04, "emission_width_at_300_K_eV": 0.64}}, "structure": {"cell": {"a": 4.942, "c": 4.62}, "sites": [["Li", "2c", "1/3", "2/3", 0], ["Hf", "1b", 0, 0, 0.5], ["F", "6k", 0.3293, 0, 0.2442]], "relaxed_in": "r²SCAN", "starting_structure": "a measured one from the Crystallography Open Database"}, "ground_state": {"method": "r²SCAN", "program": "our DFT code", "energy_above_hull_meV_per_atom": 0, "magnetic_order": "none"}, "notes_on_the_results": {"notes": ["Aligned by the mean electrostatic potential, HSE06's valence-band top lies 1.06 eV below r²SCAN's, and its conduction-band bottom 0.59 eV above r²SCAN's, whose gap is 8.25 eV with the supercell's settings. These values leave out spin–orbit coupling, which narrows the ground state's gap by 0.08 eV. Unless it is said below, a deep level stays put while those edges move, so its depth changes by that edge's shift.", "At a charge of +1, it has 6 F at 1.95 Å. At a charge of 0, with one unpaired electron and 70% of the atoms' spin on two Hf, it has 6 F at 1.94 to 1.97 Å.", "From its element at 0 K, whatever else that would form, it costs 1.21 eV less.", "At a charge of 0 the defect can capture a hole from the valence-band top, which frees 9.02 eV. The atoms then move, by 1.2 amu^½ Å in mass-weighted distance, and give 0.97 eV to phonons, so the emission peaks at 8.04 eV. Of that relaxation, 0.62 eV is the correction for the cell's size, mostly for the ions' polarisation beyond it. The motion and its forces are only those within the cell. By the forces that set off that motion, the phonons' mean energy is 66 meV, and so the Huang–Rhys factor is 15. That makes the band 0.60 eV wide at half its height in the cold, and 0.64 eV at 300 K. The two states' parabolas cross 16.7 eV up, which is the classical barrier to capture without light. Any error in HSE06's gap passes into these energies. Stiff modes rule the phonons' mean energy, so the Huang–Rhys factor is a lower bound. The hole is taken from its band's edge, though by this method it first traps itself in this crystal, by 2.02 eV, which would lower the zero-phonon line by as much. In our tests in GaN, this method's emission peaks were 0.15 to 0.9 eV too low.", "With the Fermi level at the valence-band top, the formation energy is 14.18 eV at a charge of −1. By these runs that charge is never stable, and in a larger cell the defect may not keep it.", "F₂ is taken as no richer than at 1000 K and 1 bar, and all else is at 0 K. With the Fermi level less than 6.64 eV above the valence-band top its energy is below zero, so it would form until it had pushed the Fermi level back.", "The remaining notes are on the crystal's structure and ground state.", "Learned potentials relaxed some other structures of this formula and put them higher, and DFT didn't calculate them, so one may still be lower."], "on_the_method": {"known_error": "This sort of defect wasn't checked systematically, but donors' levels deeper than 0.1 eV were 0.4 eV from measured ones on average, and anion vacancies' 0.6 eV; formation energies were 0.5 eV off for Schottky and Frenkel pairs, nearly all in halides, and a like calculation of neutral oxygen vacancies was 0.8 eV off."}}, "run_times": {"this_property": ["Our DFT code, r²SCAN single point (9 atoms, 5×5×5 k-mesh): 7 s on 4 vCPUs (Intel Xeon).", "Our DFT code, HSE06 single point with band energies (9 atoms, 4×4×4 k-mesh, bands at 2 k-points): 8 s on 16 vCPUs (AMD EPYC).", "Our DFT code, r²SCAN single point with band energies (9 atoms, 252 k-points, bands at 4 k-points): 10 s on 4 vCPUs (Intel Xeon).", "Our DFT code, r²SCAN DFPT Γ-point phonons, permittivity and Born charges with their ground state (9 atoms, 5×5×5 k-mesh, further k-points of its own for the field's response): 13 s on 16 vCPUs (Intel Xeon).", "pydefect, finite-size charge corrections, 9 runs: 2 to 3 s each on 4 vCPUs (AMD EPYC), summing to 20 s.", "Its runs, timed or not, include those on the perfect crystal, and any on an element, but not those behind its hull of competing phases."]}}